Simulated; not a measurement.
{"formula": "Y3InS6", "space_group": "Cmc2_1", "property": "Bader charges", "method": {"name": "r²SCAN, with Bader's analysis of the density", "program": "our DFT code", "known_error": "In our tests on over 100 crystals, our DFT code's and VASP's mean charges of an element differed by 0.01 e in the median, and by about 0.3 e at most, in perchlorates, where our DFT code's match a calculation with all the electrons."}, "notes": ["Sites are numbered by element in the order of the structure's list, and are given only where an element's atoms differ by 0.05 e or more.", "A Bader charge is not an oxidation state: in a salt it's usually smaller, and in an alloy it also counts how the atoms share the space.", "Our own script averages the atoms' charges, and gives any maximum of the density on a bond between two like atoms of a non-metal or metalloid to those atoms.", "The remaining notes are on the crystal's structure and ground state.", "The gap in r²SCAN is typically 20 to 30% too narrow, by our tests."], "structure": {"cell": {"a": 10.72, "b": 13.388, "c": 6.594}, "sites": [["Y", "4a", 0, 0.096, 0], ["Y", "8b", 0.1865, 0.4009, 0.0863], ["In", "4a", 0, 0.2986, 0.6129], ["S", "4a", 0, 0.2806, 0.2464], ["S", "4a", 0, 0.466, 0.7821], ["S", "8b", 0.1627, 0.031, 0.2912], ["S", "8b", 0.1719, 0.2279, 0.8167]], "relaxed_in": "r²SCAN", "starting_structure": "a calculated one from the Alexandria database"}, "values": {"mean_charges_e": {"Y": 2.05, "In": 1.33, "S": -1.25}, "charges_of_unlike_sites_e": {"S1": -1.16, "S2": -1.26, "S3": -1.34, "S4": -1.2}, "mean_basin_volumes_Å3": {"Y": 14.7, "In": 18.8, "S": 28.9}}, "ground_state": {"method": "r²SCAN", "program": "our DFT code", "energy_above_hull_meV_per_atom": 13, "magnetic_order": "none"}, "run_times": {"this_property": ["Our DFT code, r²SCAN single point with Bader charges (20 atoms, 90 k-points): 50 s on 4 vCPUs (AMD EPYC)."]}}